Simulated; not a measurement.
{"formula": "LiV4S8", "space_group": "C2/m", "property": "relaxed structure and formation energy", "method": {"name": "r²SCAN", "program": "dft", "known_error": "On magnetic metals in our tests, it missed measured formation enthalpies by 0.08 eV per atom and volumes by 2% on average. Its competing phases and elements may have used any of our builds. Put on one zero, their energies agreed within 0.13 meV per atom in nine of ten, but about one magnetic run in fifty ended in another state."}, "notes": ["A learned potential took the relaxation's first steps, and DFT finished it. No distortion of lower symmetry was looked for, except any that an order of spins or orbitals brings, so the crystal may be unstable against one.", "The hull is built from a list of measured and predicted phases of these elements, in the same method. Most of those were relaxed by a learned potential and then loosely by DFT, which in a few left the potential's cell as it was.", "In our tests the cohesive energies of 22 transition metals missed by 0.4 eV per atom on average, and a compound carries its elements' errors in proportion.", "A label such as V1 counts that element's sites, in the structure's order.", "Through its 6 S, Li shares faces with 2 V, and corners with 12 V. Through its 6 S, V1 shares edges with 6 V, and corners with 4 Li. Through its 6 S, V2 shares a face with 1 Li, edges with 6 V, and corners with 2 Li.", "The formation energy is relative to bcc Li, bcc V and orthorhombic S₈.", "Our list of phases has no other structure of this formula, so none was compared.", "r²SCAN can give a metal moments that are too large, or that the real one lacks, and can choose the wrong order."], "caution": "Some of these results are doubtful; see the notes after them.", "values": {"formation_energy_eV_per_atom": -1.148, "energy_above_hull_meV_per_atom": 4, "cohesive_energy_eV_per_atom": 4.52, "band_gap_eV": 0.0, "states_at_fermi_level_per_eV_per_atom": 0.08, "unenhanced_sommerfeld_coefficient_mJ_per_K2_per_mol_of_atoms": 0.19, "density_g_per_cm3": 3.28, "volume_Å3_per_atom": 18.22, "magnetic_order": "ferromagnetic", "kind_of_order_is_decided_in_this_method": false, "net_moment_μB_per_formula_unit": 5.0, "dimensions_of_bonding": 3, "is_polar": false, "nearest_neighbours_Å": {"V–S": 2.29, "Li–S": 2.54}, "neighbours": {"Li": "6 S (2 at 2.54 and 4 at 2.61 Å) [LiS₆ octahedron, angles 80 to 100°]", "V1": "6 S (2 at 2.33, 2 at 2.38 and 2 at 2.44 Å) and 3 V (1 at 3.02 and 2 at 3.08 Å) [VS₆ octahedron, angles 83 to 99°]", "V2": "6 S at 2.29 to 2.49 Å, 1 Li at 3.02 Å and 2 V at 3.08 Å [VS₆ octahedron, angles 82 to 98°]", "S1": "3 V (1 at 2.41 and 2 at 2.44 Å) and 1 Li at 2.54 Å", "S2": "3 V (2 at 2.33 and 1 at 2.34 Å)", "S3": "3 V (1 at 2.29, 1 at 2.38 and 1 at 2.49 Å) and 1 Li at 2.61 Å"}, "lowest_mixture_of_other_formulas": [{"formula": "LiV2S4", "space_group": "C2/m", "share_of_atoms": 0.538, "formation_energy_eV_per_atom": -1.241, "structure_is_from": "Alexandria"}, {"formula": "V5S8", "space_group": "C2/m", "share_of_atoms": 0.333, "formation_energy_eV_per_atom": -1.2, "structure_is_from": "the Materials Project"}, {"formula": "VS4", "space_group": "C2/c", "share_of_atoms": 0.128, "formation_energy_eV_per_atom": -0.657, "structure_is_from": "the Materials Project"}], "energy_above_that_mixture_meV_per_atom": 4}, "structure": {"cell": {"a": 11.564, "b": 6.679, "c": 8.281, "beta": 132.22}, "sites": [["Li", "2a", 0, 0, 0], ["V", "4h", 0, 0.2739, 0.5], ["V", "4i", 0.2633, 0, 0.4904], ["S", "4i", 0.0112, 0, 0.7045], ["S", "4i", 0.4637, 0, 0.2552], ["S", "8j", 0.2244, 0.2541, 0.2723]], "relaxed_in": "r²SCAN", "before_relaxation": {"source": "a calculated one from the Alexandria database", "space_group": "C2/m", "cell": {"a": 11.09, "b": 6.405, "c": 8.498, "beta": 130.34}, "sites": [["Li", "2a", 0, 0, 0], ["V", "4h", 0, 0.2555, 0.5], ["V", "4i", 0.2528, 0, 0.5017], ["S", "4i", 0.0282, 0, 0.7234], ["S", "4i", 0.4699, 0, 0.2714], ["S", "8j", 0.2212, 0.251, 0.2732]]}}, "notes_on_the_results": {"notes": ["The states at the Fermi level are averaged over about 0.1 eV. Its bands overlap so little that this average may be what gives it most of them, so they and the Sommerfeld coefficient are only rough.", "The relaxed crystal is itself among the listed phases, one from Alexandria.", "The magnetic order is undecided, since the lowest states are too close to rank with confidence.", "It has no gap, as the valence and conduction bands overlap, by at least 0.16 eV.", "Its bands, in r²SCAN, touch or overlap only slightly, and that functional can close a real gap."]}, "run_times": {"relaxation_and_ground_state": ["The learned potential PET-OMat, first guess at the structure, which DFT may not use (13 atoms): 11 s on 4 vCPUs (AMD EPYC).", "r²SCAN single point (13 atoms, 45 k-points, spin-polarised): 17 s on 4 vCPUs (Intel Xeon).", "r²SCAN single point, 27 runs: from 8 s (13 atoms, 192 k-points, light settings) to 70 s (13 atoms, 384 k-points, spin-polarised) on 16 vCPUs, summing to 15 min.", "r²SCAN relaxation, 2 runs (13 atoms, 180 k-points, spin-polarised, 10 steps): 2.1 to 2.7 min each on 16 vCPUs (Intel Xeon).", "r²SCAN single point (13 atoms, 192 k-points, spin-polarised, light settings): 2.3 min on 16 vCPUs (Intel Xeon).", "r²SCAN single point with band energies, 4 runs (13 atoms, 360 k-points, spin-polarised): from 24 s (bands at 16 k-points) to 34 s (bands at 15 k-points) on 16 vCPUs, summing to 1.9 min.", "Together these used 6.5 vCPU-hours."]}}